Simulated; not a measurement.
{"fragment": "CHCH2CH2C", "formula": "C4H5", "face": "Ir(211)", "about": "Part of a network of reactions for the thermal atomic layer deposition of Ir on itself. The slab was cut from the crystal at rev-vdW-DF2's lattice (a = 3.859 Å), and is 8.5 Å thick, with its lowest 50% of atoms held. It has (111) terraces three atoms wide, between (100) steps. In rev-vdW-DF2's tests of this slab with Cl, CO and an adatom, a finer k-mesh than the energies' moved an energy of adsorption by up to 0.008 eV (0.4%), a wider cell (where the site was the same) by 0.009 eV (0.5%), and more held layers by 0.02 eV (1.2%), where the percentages are of those energies' mean size.", "method": "Plane-wave PAW DFT. rev-vdW-DF2 made the structures and vibrations, from starts that learned potentials proposed, and r²SCAN+rVV10, optB88-vdW and RPBE are single points on those structures. optB88-vdW is close kin to rev-vdW-DF2, so their agreement shows little, and RPBE has no dispersion, so it binds large fragments too weakly. A star marks what is adsorbed. Each fragment is alone in its cell on a clean face, where a film that grows is crowded and rough. Energies are electronic, with no zero-point energy unless they say so. The slab is Ir72, with its lowest 36 atoms held, in a cell of 1.09 nm² by 25 Å, with a dipole correction. Its k-mesh is 2×2 shifted for structures and 3×3 shifted for energies, which are extrapolated from a Gaussian smearing of 0.2 eV. Each energy had a search for lower electronic states. rev-vdW-DF2's also tested for a magnet, and the other methods have spin only where it found one. Free molecules and solids were relaxed in rev-vdW-DF2 too, in cells and meshes of their own, and each method has one cutoff for them and the slab. Atoms count as bonded within 1.22 times the sum of their covalent radii plus 0.1 Å, and hollows of different stacking aren't told apart. Wavenumbers are with the slab held still, so by the reduced mass the stretch of a bond to one of its atoms is too low, by up to about half where that atom is much the lighter.", "search": "The learned potential PET-MAD relaxed 112 starts, which were made by docking it at random sites. It then tried 64 changes to the lowest. Another learned potential relaxed 144 more starts. DFT relaxed 4 of the proposed structures.", "known_errors": ["Against 9 binding energies of H, O and small molecules on Ru, Rh and Ir, derived from measurements, the mean absolute error was 0.33 eV (29% of the mean size) in rev-vdW-DF2, 0.49 (43%) in r²SCAN+rVV10, 0.33 (29%) in optB88-vdW and 0.29 (25%) in RPBE. In rev-vdW-DF2, all of them were too strong. RPBE's error is mostly that of NH₃ and two alkanes, which it binds too weakly or not at all. In rev-vdW-DF2, 7 differences between them of over 0.2 eV (0.61 on average) were 25% off, and 100% had the right sign. So rev-vdW-DF2 missed our pass mark (0.2 eV and 25%, with differences under 50% off and 85% right in sign). Trends between faces are barely tested. No measured case had a halogen, a precursor or a large ligand, or was on Mo or a compound.", "A random 75 early fragments were searched again, about three times as hard and from another seed. In rev-vdW-DF2 that found a state over 0.1 eV lower (3% of a mean formation energy) in 6 of them, by at most 0.8 eV. The larger ones among them had had about 50 to 65 starts on PET-MAD, where later ones have 112."], "first_starts_that_became_something_else_on_PET-MAD": {"CCH2CH2C* + H*": 8, "CH2CHCH2C*": 7, "cyclo[CCH2CH2CH]*": 4, "CHCHCH2C* + H*": 2, "others": 4}, "formation_energy_eV": {"reaction": "4 CH4(g) → CHCH2CH2C* + 5.5 H2(g)", "rev-vdW-DF2": 2.26, "r²SCAN+rVV10": 2.47, "optB88-vdW": 2.35, "RPBE": 3.79, "range": "1.53 eV, 56% of their mean size (0.21 eV without RPBE)", "signs": "agree"}, "in_rev-vdW-DF2": {"bonded": "C to 3 Ir; C to 2 Ir", "bonds_to_the_slab_Å": {"C1–Ir(s)": [2.02, 2.03, 2.04], "C8–Ir(s)": [2.06, 2.09]}, "own_bonds_Å": {"C1–C2": 1.5, "C2–H3": 1.1, "C2–H4": 1.11, "C2–C5": 1.55, "C5–H6": 1.1, "C5–H7": 1.1, "C5–C8": 1.53, "C8–H9": 1.11}, "bader_charge_e": -0.41, "bader_charges_e": {"C1": -0.36, "C2": 0.06, "H3": 0.03, "H4": 0.03, "C5": 0.05, "H6": 0.03, "H7": 0.01, "C8": -0.29, "H9": 0.04}, "work_function_eV": {"clean": 5.53, "with_it": 5.0}, "d_band_centre_of_the_bonded_atoms_when_clean_eV": -2.12, "largest_move_of_a_slab_atom_Å": 0.12, "wavenumbers_cm-1": "144 206 234 305 404 442 460 490 557 663 822 838 949 1015 1085 1117 1146 1206 1258 1289 1379 1402 2897 2899 2920 2943 2962", "poses_and_their_eV_above_it_on_the_structures_mesh": [["C to 3 Ir; C to 2 Ir", 0.0], ["C to 3 Ir; C to 2 Ir", 0.11], ["C to 2 Ir (×2)", 0.32]], "structure_Å": "C1 0.00 0.00 0.32; C2 -0.28 -0.40 1.74; H3 0.28 0.28 2.41; H4 -1.35 -0.25 1.94; C5 0.13 -1.86 2.08; H6 1.17 -2.01 1.75; H7 0.13 -1.94 3.18; C8 -0.76 -2.97 1.53; H9 -1.23 -3.58 2.33; Ir(s) -0.74 -0.86 -1.35; Ir(s) 1.79 0.02 -0.62; Ir(s) -0.39 1.78 -0.60; Ir(s) -2.18 -2.66 0.06; Ir(s) -0.08 -4.31 0.07"}, "run_times": ["a search for a fragment's poses with the learned potential PET-MAD (81 atoms): 408 s on 16 vCPUs (AMD EPYC).", "relaxations with a learned potential, and not DFT (81 atoms): 22 s on one shared H100.", "rev-vdW-DF2 relaxation of a slab, 5 runs (72 to 81 atoms): 37 to 210 s each on 16 vCPUs (AMD EPYC, Intel Xeon).", "rev-vdW-DF2 single point on a slab, with a search for lower electronic states, 3 runs (72 to 81 atoms): 23 to 328 s each on 16 vCPUs (AMD EPYC).", "r²SCAN+rVV10 single point on a slab, with a search for lower electronic states, 2 runs (72 to 81 atoms): 120 to 708 s each on 16 vCPUs (AMD EPYC, Intel Xeon).", "optB88-vdW single point on a slab, with a search for lower electronic states, 2 runs (72 to 81 atoms): 48 to 59 s each on 16 vCPUs (AMD EPYC).", "RPBE single point on a slab, with a search for lower electronic states, 2 runs (72 to 81 atoms): 37 to 110 s each on 16 vCPUs (AMD EPYC, Intel Xeon).", "rev-vdW-DF2 force constants of an adsorbate by finite differences in the DFT code, 2 runs (81 atoms): 502 to 1,945 s each on 16 vCPUs (AMD EPYC, Intel Xeon)."]}